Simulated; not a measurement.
{"film": "amorphous Y₂O₃", "guest": "Ru", "charge": "+2", "method": "Plane-wave PAW DFT in our DFT code, at Γ, in fixed periodic cells with one added atom of the guest. Many starts were proposed by a learned potential, and r²SCAN found every structure here, with a cutoff of 330 eV, coarse grids and a held total spin. Energies are single points at those structures, with a free spin and the program's search for lower electronic states, in r²SCAN, r²SCAN+rVV10 and PBEsol at 570 eV, and in HSE06 and DD-PBE0 at 510 eV. (The cutoffs are smooth, and the program's warnings quote their upper ends, 10% higher.) Another method may prefer another site, spin or path than r²SCAN's. DD-PBE0 is PBE0 with 1/ε∞ of exact exchange, here 0.26. A full shell with a wide gap was tested for a magnetic state only in r²SCAN. There is no spin–orbit coupling, and no thermal or zero-point term. A cell's highest filled and lowest empty Kohn–Sham levels are given where they lie at the guest, shifted for its images, which can put them outside the gap.", "cells": "The film is modelled by 6 periodic cells, with no surface, which were chosen from 12 for a low energy and a wide gap. First the learned potential PET-MAD-S 1.6 quenched them from the melt at a median rate of about 600 K/ps, with springs to keep hot anions from pairing. r²SCAN, in an earlier build of our DFT code, then aged each by keeping whichever of over 100 local disturbances lowered it, and r²SCAN+rVV10 relaxed it to zero stress. This record uses 1 of them. Cell 1 is left out, as its film partly crystallised during the searches.", "check_against_measurements": "This film and charge haven't been checked. In the method's main check, which it missed, singly charged ions' barriers in SiO₂ and As₂Se₃ were about a quarter too low. Six looser comparisons were from 56% too low to 31% too high, and four disputed or doubtful measurements were missed by factors of 2 to 9.", "known_errors": "Cells' barriers scatter by a median 21% of their mean. A missed chain leaves a barrier too high, and a missed site too low. Searched twice as hard from another seed, 11 barriers under 2.8 eV moved by a mean of 7% (37% at worst). Higher ones are usually too high: 11 moved by a mean of 12% (39% at worst), mostly downwards. The RPA, at r²SCAN's structures, differed from 113 full shells' barriers by a mean of 4%, and VASP's r²SCAN from 14 barriers by 1%. In cells four times as large, 9 barriers at charge +1 moved by a mean of 1.4%, and 3 other saddles weren't found again. Real films have rarer and deeper traps, and other defects, than a few small cells do.", "film_alone": {"atoms_in_a_cell": {"O": 63, "Y": 42}, "density_g_per_cm3": 5.19, "r²SCAN_permittivity_at_Γ_as_a_median_of_three_cells": {"static": 17.87, "optical": 3.85}, "gap_at_Γ_eV": {"r²SCAN": 4.22, "r²SCAN+rVV10": 4.15, "PBEsol": 3.64, "HSE06": 5.21, "DD-PBE0": 6.03}}, "definitions": "A cell's barrier is the highest top on the lowest chain of hops found that takes the guest from its lowest site to a site at least 10 Å away, and counts from the lowest site. The search, in r²SCAN, pulled the guest from the low sites in many directions, ran elastic bands between some of them, converged the saddles that mattered, and relaxed to both sides of each. The other methods were run only at the first site and r²SCAN's one or two highest tops, so they can miss their own highest. It's that atom's own barrier, with no field and no other defect. The charge is the whole cell's, and the barrier has no correction for its images. The film's strain energy is that of its atoms as they stand, with the guest taken away, over the untouched film. Its lasting change compares the last site with the first, each emptied and relaxed. Two of the film's atoms count as bonded up to 0.33 Å over their covalent radii's sum, unless both are Si, Ge, B or P and they share two or more N, O or C neighbours. A bond is listed as broken or made only if their distance also changes by over 0.5 Å, and a metal's contacts with metals, Si or Ge aren't listed.", "this_charge's_mean_energy_over_the_stablest_at_mid-gap_eV": {"r²SCAN": 0.0, "HSE06": 0.0}, "mean_barrier_eV": {"r²SCAN": 3.45, "r²SCAN+rVV10": 3.48, "PBEsol": 3.17, "HSE06": 3.27, "DD-PBE0": 3.29}, "methods_spread_percent_of_r²SCAN's": 9, "rates": {"about": "log₁₀ of the rate a second of such a move, from each method's mean barrier, with an assumed prefactor of 10¹³ a second, no field, and the film and the charge unchanged. An error of 0.2 eV is 1.5 powers of ten at 400 °C.", "100 °C": {"r²SCAN": -33.6, "r²SCAN+rVV10": -34.0, "PBEsol": -29.8, "HSE06": -31.2, "DD-PBE0": -31.4, "r²SCAN's_slowest_and_fastest_cells": [-33.6, -33.6]}, "400 °C": {"r²SCAN": -12.8, "r²SCAN+rVV10": -13.1, "PBEsol": -10.7, "HSE06": -11.5, "DD-PBE0": -11.6, "r²SCAN's_slowest_and_fastest_cells": [-12.8, -12.8]}}, "by_cell": {"cell 2": {"search": "7 paths that a learned potential proposed, 277 pulls and 15 bands met 190 sites and 35 converged saddles, in 15,131 force calls, of which the last 5,420 gained little or nothing.", "barrier_eV": {"r²SCAN": 3.45, "r²SCAN+rVV10": 3.48, "PBEsol": 3.17, "HSE06": 3.27, "DD-PBE0": 3.29}, "r²SCAN": {"lowest_site": {"film's_bonds_changed": {"broken": {"Y–O": 4}, "made": {"Y–O": 5}}, "neighbours_Å": "O 1.95, O 2.03, O 2.09, O 2.12, O 2.72, Y 2.83", "guest's_Bader_charge_e": 0.96, "cell's_moment_μB": 2.0, "guest's_Hirshfeld_moment_μB": 1.57, "highest_filled_level": {"over_the_film's_valence_edge_eV": 1.08, "share_on_the_guest": 0.66}, "lowest_empty_level": {"over_the_film's_valence_edge_eV": 2.43, "share_on_the_guest": 0.67}, "film's_strain_energy_eV": 3.07, "atoms_within_3.6_Å_of_the_guest_xyz": "O -1.54 1.20 -0.12; O -1.30 -1.54 0.23; O 1.34 1.60 -0.06; O 1.75 -1.02 0.61; O 0.92 -1.77 -1.85; Y 1.83 0.76 2.00; Y 2.51 0.03 -1.31; Y -2.83 -0.63 -1.11; Y -1.10 -1.76 2.46; Y -0.18 3.19 0.57; O 1.32 0.98 -2.90; O 0.41 -0.37 3.32; Y -0.31 -3.29 -0.74; Y -0.15 -0.63 -3.37; O 0.15 2.27 2.65"}, "highest_top": {"distance_from_the_lowest_site_Å": 7.2, "film's_bonds_changed_since_then": {"broken": {"Y–O": 9}, "made": {"Y–O": 9}}, "neighbours_Å": "O 1.93, O 2.05, O 2.29, O 2.58, Y 2.68, O 2.68", "guest's_Bader_charge_e": 0.9, "cell's_moment_μB": 2.0, "guest's_Hirshfeld_moment_μB": 1.62, "highest_filled_level": {"over_the_film's_valence_edge_eV": 0.51, "share_on_the_guest": 0.67}, "lowest_empty_level": {"over_the_film's_valence_edge_eV": 1.75, "share_on_the_guest": 0.72}, "film's_strain_energy_eV": 3.72, "atoms_within_3.6_Å_of_the_guest_xyz": "O -0.50 1.20 -1.42; O -0.38 -1.35 -1.50; O -0.51 1.70 1.44; O 1.42 -1.64 1.41; Y 0.87 0.24 2.52; O 2.34 0.90 0.94; Y 0.54 -2.92 -0.20; Y -2.46 0.19 -1.68; Y 0.94 0.04 -2.91; O -1.19 -0.78 2.82; Y -1.02 3.08 -0.33; O 2.86 0.15 -1.68; O -3.29 -0.99 -0.06; Y 3.39 -0.97 0.34"}, "hops": [{"top_eV": 2.06, "neighbours_at_the_top_Å": "O 2.00, O 2.04, O 2.08, O 2.62", "next_site_eV": 1.0, "neighbours_there_Å": "O 1.95, O 2.00, O 2.04, O 2.08", "guest_moves_Å": 1.6, "film's_largest_move_Å": 1.3, "lesser_sites_passed": 2}, {"top_eV": 2.78, "neighbours_at_the_top_Å": "O 1.98, O 2.01, O 2.08, O 2.28, Y 2.75", "next_site_eV": 1.72, "neighbours_there_Å": "O 2.03, O 2.04, O 2.06, O 2.08, Y 2.66, Y 2.76", "guest_moves_Å": 2.2, "film's_largest_move_Å": 1.1, "lesser_sites_passed": 1}, {"top_eV": 2.87, "neighbours_at_the_top_Å": "O 1.97, O 2.03, O 2.13, O 2.68, Y 2.73", "next_site_eV": 1.59, "neighbours_there_Å": "O 1.97, O 1.97, O 2.07, O 2.08, Y 2.70, Y 2.85", "guest_moves_Å": 1.6, "film's_largest_move_Å": 1.2, "lesser_sites_passed": 1}, {"top_eV": 3.45, "neighbours_at_the_top_Å": "O 1.93, O 2.05, O 2.29, O 2.58, Y 2.68, O 2.68", "next_site_eV": 1.61, "neighbours_there_Å": "O 1.89, O 2.02, O 2.03, O 2.12, Y 2.67", "guest_moves_Å": 4.2, "film's_largest_move_Å": 0.8, "lesser_sites_passed": 5}, {"top_eV": 3.25, "top_is": "the highest point of a pull or a band, as no saddle converged", "neighbours_at_the_top_Å": "O 1.88, O 1.96, O 1.97", "next_site_eV": 0.87, "neighbours_there_Å": "O 1.94, O 1.94, O 2.08, O 2.09, Y 2.78", "guest_moves_Å": 4.0, "film's_largest_move_Å": 1.1, "lesser_sites_passed": 6}, {"top_eV": 2.71, "top_is": "the highest point of a pull or a band, as no saddle converged", "neighbours_at_the_top_Å": "O 1.91, O 1.98, O 1.99, O 2.62, Y 2.77, Y 3.06", "next_site_eV": 2.09, "neighbours_there_Å": "O 1.98, O 2.03, O 2.11, O 2.24, O 2.46, Y 2.74, Y 2.78", "guest_moves_Å": 2.2, "film's_largest_move_Å": 0.7}], "film's_bonds_changed_at_the_end": {"broken": {"Y–O": 4}, "made": {"Y–O": 2}}, "lasting_change_in_the_film_eV": 0.31}}}, "run_times": ["further relaxations at one charge, in r²SCAN at the searches' cutoff, in our DFT code (106 atoms): 3,329 s on 16 vCPUs (AMD EPYC).", "a stretch of the search for hops, in r²SCAN at the searches' cutoff, in our DFT code, 2 runs (106 atoms): 9,595 to 10,784 s each on 16 vCPUs (Intel Xeon).", "a stretch of the search for hops, in r²SCAN at the searches' cutoff, in our DFT code, 2 runs (106 atoms): 271 to 2,401 s each on one H100.", "searches for saddles and their ends with a learned potential, and not DFT, 2 runs (106 atoms): 657 to 964 s each on one shared H100.", "saddles from proposed paths, in r²SCAN at the searches' cutoff, in our DFT code (106 atoms): 479 s on one H100.", "bands that could complete a lower chain, in r²SCAN at the searches' cutoff, in our DFT code (106 atoms): 144 s on one H100.", "single points in r²SCAN, with the search for lower states, in our DFT code, 4 runs (105 to 106 atoms): 259 to 1,490 s each on 8 vCPUs (Intel Xeon).", "single points in r²SCAN, then r²SCAN+rVV10, then PBEsol, with the search for lower states, in our DFT code, 2 runs (106 atoms): 343 to 444 s each on 8 vCPUs (Intel Xeon).", "single points in HSE06, then DD-PBE0, with the search for lower states, in our DFT code, 2 runs (106 atoms): 43 to 48 s each on one H100.", "relaxations of the film with the guest taken out, in r²SCAN at the searches' cutoff, in our DFT code (105 atoms): 578 s on 4 vCPUs (Intel Xeon)."]}